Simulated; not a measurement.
{"formula": "GeTaTe4", "space_group": "Cmc2_1", "property": "orbital make-up of the electronic states", "method": {"name": "r²SCAN+rVV10, with Löwdin's projections of the states", "program": "our DFT code", "known_error": "In our tests on 61 crystals, our DFT code and VASP agreed within 0.05 eV on a centre and 1 point on a share nine times in ten, but another choice of orbitals often changes a share by 10 to 60% of itself, and typically moves a centre by 0.1 eV, or by 0.3 for an early metal's d and 0.7 for a metal's p."}, "notes": ["Our DFT code projects the states on free atoms' orbitals, made orthogonal by Löwdin's method, and our own script averages over energy, so counts and shares are approximate.", "A shell's centre is the mean energy of the middle 80% of its filled states, over all its element's atoms, and its marks are the means around their 10% and 90% points. Its count includes its share of the bonds, so a formally empty shell has one too.", "Energies are from the Fermi level, and states are counted down to −17 eV. A shell may have gaps between its marks, so its centre is a mean and needn't be a level. Weight in a distant band can pull a mark far out, and the centre too.", "Densities of states are of both spins, and are converged to about 5%, except beside narrow peaks and in dips. Those at the Fermi level are averaged over about 0.1 eV, so beside a steep edge they take in its tail.", "The rest of the states lies in shells that aren't named, such as most elements' outer s, or in no orbital, as between the atoms. Most metals' empty p shells aren't projected on, so their neighbours' counts and shares take in part of that weight.", "These states are calculated without spin–orbit coupling, which would split Ta 5d and Te 5p."], "structure": {"cell": {"a": 3.827, "b": 16.285, "c": 10.9}, "sites": [["Ge", "4a", 0, 0.2325, 0], ["Ta", "4a", 0, 0.3502, 0.183], ["Te", "4a", 0, 0.0259, 0.738], ["Te", "4a", 0, 0.1144, 0.4955], ["Te", "4a", 0, 0.2729, 0.7599], ["Te", "4a", 0, 0.3795, 0.4558]], "relaxed_in": "r²SCAN+rVV10", "starting_structure": "a calculated one from the Alexandria database"}, "values": {"filled_shells": {"Ge 4s": {"electrons_per_atom": 1.6, "centre_eV": -8.72, "lower_mark_eV": -13.1, "upper_mark_eV": -3.2}, "Ge 4p": {"electrons_per_atom": 2.5, "centre_eV": null, "lower_mark_eV": null, "upper_mark_eV": -1.5}, "Ta 5d": {"electrons_per_atom": 4.0, "centre_eV": -3.06, "lower_mark_eV": null, "upper_mark_eV": -1.1}, "Te 5s": {"electrons_per_atom": 1.8, "centre_eV": -11.59, "lower_mark_eV": -13.2, "upper_mark_eV": -6.6}, "Te 5p": {"electrons_per_atom": 4.1, "centre_eV": -3.31, "lower_mark_eV": -6.2, "upper_mark_eV": -1.2}}, "states_at_the_fermi_level_per_eV_per_atom": 0.49, "mean_states_per_eV_per_atom_in_ranges_from_the_fermi_level": {"−1.5 to 0 eV": 0.37, "−0.3 to 0 eV": 0.45, "0 to 0.3 eV": 0.4, "0 to 1.5 eV": 0.46}, "shares_at_the_fermi_level_percent": {"Te 5p": 64, "Ta 5d": 20, "Ge 4p": 7, "Te 5s": 3, "Ge 4s": 2, "the rest": 4}, "states_at_the_fermi_level_per_eV_per_atom_of_its_element": {"Ge 4s": 0.066, "Ge 4p": 0.2, "Ta 5d": 0.59, "Te 5s": 0.023, "Te 5p": 0.47}}, "ground_state": {"method": "r²SCAN+rVV10", "program": "our DFT code", "energy_above_hull_meV_per_atom": 53, "magnetic_order": "none"}, "notes_on_the_results": {"notes": ["Part of Ge 4p lies far down, among the s bands, which pull its lower mark down to −11.9 eV, and can pull its centre too, which comes out at −4.66 eV, so neither is given as a value.", "Part of Ta 5d lies far down, among the s bands, which pull its lower mark down to −8.0 eV, so that isn't given as a value.", "Within 1.5 eV of the Fermi level the density of states, per eV and atom and averaged over about 0.1 eV, is highest (0.71) at the lower end of that range. Within 1.5 eV of the Fermi level it is lowest (0.11) at −0.50 eV."]}, "run_times": {"this_property": ["Our DFT code, r²SCAN+rVV10 single point with density of states (12 atoms, 400 k-points, 1,944-point k-mesh for the density of states): 2.1 min on 16 vCPUs (AMD EPYC)."]}}